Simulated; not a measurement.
{"formula": "SrLu2O4", "space_group": "Fd-3m", "property": "electric field gradients and quadrupole couplings", "method": {"name": "r²SCAN", "program": "dft", "known_error": "In our tests on 74 crystals, 83 quadrupole couplings of various elements lay typically 10% from the measured ones, and within 25% four times in five, though small ones can be far off."}, "notes": ["The gradients are for atoms at rest. Vzz is the tensor's principal value of largest size. A coupling is the size of eQVzz/h, for the isotope's tabulated quadrupole moment Q (Stone, IAEA, INDC(NDS)-0833, 2021).", "Spin–orbit coupling is left out, which can move the gradients at and beside Lu. In our tests it moved some heavy elements' by next to nothing, and Bi's in Bi₂Se₃ by over half.", "The remaining notes are on the crystal's structure and ground state.", "The gap in r²SCAN is typically 20 to 30% too narrow, by our tests."], "caution": "The crystal's structure or ground state is in some doubt; see the notes after the results.", "structure": {"origin_choice": 2, "cell": {"a": 9.608}, "sites": [["Sr", "8a", 0.125, 0.125, 0.125], ["Lu", "16d", 0.5, 0.5, 0.5], ["O", "32e", 0.2677, 0.2677, 0.2677]], "relaxed_in": "r²SCAN", "starting_structure": "a calculated one from the Alexandria database"}, "values": {"sites": {"Sr": {"Vzz_1e21_V_per_m2": 0.0}, "Lu": {"Vzz_1e21_V_per_m2": -21.1, "asymmetry": 0.0, "isotope": "175Lu", "quadrupole_coupling_size_MHz": 1780, "highest_NQR_line_MHz": 381}, "O": {"Vzz_1e21_V_per_m2": -2.32, "asymmetry": 0.0, "Vzz_axis": "along ⟨111⟩ (towards a neighbouring Sr)", "isotope": "17O", "quadrupole_coupling_size_MHz": 1.44, "highest_NQR_line_MHz": 0.431}}}, "ground_state": {"method": "r²SCAN", "program": "dft", "energy_above_hull_meV_per_atom": 39, "magnetic_order": "none"}, "notes_on_the_results": {"notes": ["Among the atoms of O, Vzz lies along 4 different directions.", "By Löwdin's projections, O's p orbital along the axis of Vzz holds 1.69 electrons, and the two across it 1.66 each on average. These counts move charge from anions to cations, so they compare only between sites with like neighbours, and to about 0.03 electron. In our tests an imbalance of under 0.2 electron followed the gradient poorly.", "The remaining notes are on the crystal's structure and ground state.", "The crystal lies 39 meV per atom above another structure of this formula, one from the Materials Project in space group Pnma."]}, "run_times": {"this_property": ["r²SCAN single point with electric field gradients (14 atoms, 6×6×6 k-mesh): 10 s on 4 vCPUs (AMD EPYC).", "r²SCAN single point (14 atoms, 6×6×6 k-mesh): 17 s on 4 vCPUs (AMD EPYC).", "Together these used 1.8 vCPU-minutes."]}}